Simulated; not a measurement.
{"formula": "MgIn2Sn5", "space_group": "Imm2", "property": "electric field gradients and quadrupole couplings", "method": {"name": "r²SCAN", "program": "dft", "known_error": "In our tests on 74 crystals, 83 quadrupole couplings of various elements lay typically 10% from the measured ones, and within 25% four times in five, though small ones can be far off."}, "notes": ["The gradients are for atoms at rest. Vzz is the tensor's principal value of largest size. A coupling is the size of eQVzz/h, for the isotope's tabulated quadrupole moment Q (Stone, IAEA, INDC(NDS)-0833, 2021). A site's number counts its element's sites in the structure's order.", "Spin–orbit coupling is left out, which can move the gradients at and beside In and Sn. In our tests it moved some heavy elements' by next to nothing, and Bi's in Bi₂Se₃ by over half.", "The remaining notes are on the crystal's structure and ground state.", "r²SCAN puts grey tin, the reference for Sn, about 0.1 eV per atom too far below white tin, the metal (against the real difference in Mehl et al., arXiv:2010.07168). So a metal's formation energy can be about 0.1 eV too high for each Sn atom, as our fit to measured intermetallics also finds, with a wide scatter. That changes its energy above the hull only where elemental Sn is a competing phase."], "caution": "Some of these results are doubtful; see the notes after them.", "values": {"sites": {"Mg": {"Vzz_1e21_V_per_m2": 0.13, "asymmetry": 0.78, "isotope": "25Mg", "quadrupole_coupling_size_MHz": 0.626, "highest_NQR_line_MHz": 0.172}, "In1": {"Vzz_1e21_V_per_m2": 1.4, "asymmetry": 0.34, "Vzz_axis": "along a (towards a neighbouring Sn)", "isotope": "115In", "quadrupole_coupling_size_MHz": 26.1, "highest_NQR_line_MHz": 4.31}, "In2": {"Vzz_1e21_V_per_m2": 1.24, "asymmetry": 0.6, "Vzz_axis": "along c (towards a neighbouring In)", "isotope": "115In", "quadrupole_coupling_size_MHz": 23.2, "highest_NQR_line_MHz": 3.75}, "Sn1": {"Vzz_1e21_V_per_m2": -4.19, "asymmetry": 0.54}, "Sn2": {"Vzz_1e21_V_per_m2": -5.51, "asymmetry": 0.43}}}, "structure": {"cell": {"a": 6.82, "b": 9.148, "c": 6.73}, "sites": [["Mg", "2a", 0, 0, 0], ["In", "2b", 0, 0.5, 0.0174], ["In", "2b", 0, 0.5, 0.4943], ["Sn", "2a", 0, 0, 0.4769], ["Sn", "8e", 0.2349, 0.2512, 0.7474]], "relaxed_in": "r²SCAN", "starting_structure": "a calculated one from the Alexandria database"}, "ground_state": {"method": "r²SCAN", "program": "dft", "energy_above_hull_meV_per_atom": 158, "magnetic_order": "none"}, "notes_on_the_results": {"notes": ["At In1, a coarser mesh of k-points changes the gradient by 6%.", "At In2, a coarser mesh of k-points changes the gradient by 10%.", "By Löwdin's projections, In1's p orbital along the axis of Vzz holds 0.56 electrons, and the two across it 0.58 each on average; In2's p orbital along the axis of Vzz holds 0.57 electrons, and the two across it 0.65 each on average. These counts move charge from anions to cations, so they compare only between sites with like neighbours, and to about 0.03 electron. In our tests an imbalance of under 0.2 electron followed the gradient poorly.", "At Mg, Sn1 and Sn2, a coarser mesh of k-points may change the gradient by up to a quarter, or by 0.04 × 10²¹ V/m² where it is small."]}, "run_times": {"this_property": ["r²SCAN single point with electric field gradients, 2 runs (8 atoms): 17 s (10×10×10 k-mesh) and 32 s (2,000 k-points) on 16 vCPUs (AMD EPYC).", "r²SCAN single point (8 atoms, 432 k-points): 42 s on 4 vCPUs (AMD EPYC).", "Together these used 16 vCPU-minutes."]}}